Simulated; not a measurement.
{"formula": "Ba2NpO5", "space_group": "C2/c", "property": "effective masses", "method": {"name": "r²SCAN without spin–orbit coupling or phonons, as the bare bands' conductivity masses, averaged over each edge's carriers at 300 K", "program": "The DFT code and BoltzTraP2 26.3.1"}, "notes": ["A carrier's mass is the harmonic mean over directions.", "The distance to the next band is the least at one k-point, among the states within 0.1 eV of the edge.", "The moments are held in their order, which a real crystal may have lost at 300 K. Another order, even of nearly the same energy, can halve or double a heavy mass.", "Values are capped at 50 mₑ. A heavier mass is only rough, and the interpolation's noise can make it far too light.", "In reality an actinide's 5f bands are much changed by spin–orbit coupling and by correlation, which are left out, so the figures for any edge that is made of them are only a rough guide.", "Coordinates of k are in the reciprocal axes of the conventional cell.", "The remaining notes are on the crystal's structure and ground state.", "A partly filled 5f shell has several states in r²SCAN, and a calculation can end in one that is up to 0.1 eV per atom above the lowest, with another gap and another ranking of the magnetic orders.", "The ground state's moments on neptunium are the spins alone, without the orbital moments that spin–orbit coupling brings. The real moments on neptunium, and their order, may be quite different, or they may vanish.", "r²SCAN puts the filled 5f levels of neptunium too high and the empty ones too low, so the real gap may be much wider than r²SCAN's, as it was by 1.5 to 2 eV in our tests of three dioxides.", "With spin–orbit coupling a gap in r²SCAN is usually too narrow, so it needn't be nearer the real one than the gap without.", "r²SCAN can choose the wrong magnetic order, or give one to a crystal that really has none."], "caution": "Some of these results are doubtful; see the notes after them.", "values": {"electron_mass_mₑ": 4.3, "electron_masses_by_direction_mₑ": {"along c": 1.7, "along b": 11, "normal to the bc plane": "over 50"}, "electron_density_of_states_mass_mₑ": 7.8, "effective_density_of_conduction_states_at_300_K_per_cm3": 5.4e+20, "conduction_bottom_at": "zone-boundary point k = (0.5, 0.5, 0)", "distance_to_the_next_conduction_band_of_its_spin_eV": 0.05, "hole_mass_mₑ": "over 50", "hole_masses_by_direction_mₑ": {"at 5° from a": "over 50", "across that direction": "over 50"}, "hole_density_of_states_mass_mₑ": 36, "effective_density_of_valence_states_at_300_K_per_cm3": 5.5e+21, "valence_top_at": "zone-boundary point k = (0.5, 0.5, −0.5)", "distance_to_the_next_valence_band_of_its_spin_eV": 0.71}, "structure": {"cell": {"a": 12.175, "b": 5.97, "c": 8.439, "beta": 109.91}, "sites": [["Ba", "8f", 0.1666, 0.4655, 0.3318], ["Np", "4a", 0, 0, 0], ["O", "4e", 0, 0.1096, 0.25], ["O", "8f", 0.128, 0.22, 0.0341], ["O", "8f", 0.1286, 0.2355, 0.5923]], "relaxed_in": "r²SCAN", "starting_structure": "a calculated one from the Alexandria database"}, "ground_state": {"method": "r²SCAN", "program": "dft", "energy_above_hull_meV_per_atom": 0, "magnetic_order": "antiferromagnetic"}, "notes_on_the_results": {"notes": ["Electrons, whose edge lies at the zone-boundary point k = (0.5, 0.5, 0): 1.68 mₑ along c, 10.6 along b and 180 normal to the bc plane, with a harmonic mean of 4.32. Their density-of-states mass, with all bands and valleys, is 7.75 mₑ. At the edge's own wavevector, the next band of its spin lies 0.19 eV higher. Among the states within 0.1 eV of the edge, that vertical distance falls to about 0.05 eV.", "The valence band comes within 0.02 eV of its top at the zone-boundary point k = (0.5, 0.5, 0) too.", "Holes, whose edge lies at the zone-boundary point k = (0.5, 0.5, −0.5): 660 mₑ at 5° from a and 2400 across that direction, with a harmonic mean of 1300. Their band comes within 0.02 eV of that edge at the zone-boundary point k = (0.5, 0.5, 0), where the gap counts as direct. Their density-of-states mass, with all bands and valleys, is 36.4 mₑ. At the edge's own wavevector, the next band of its spin lies 0.85 eV lower. Among the states within 0.1 eV of the edge, that vertical distance falls to about 0.71 eV.", "HSE06 puts a band edge in another valley, so the masses may differ from these.", "The gap of these bands, 1.94 eV, is well under HSE06's, 4.06, so their edges may be other states than the real ones, or have other shapes."], "on_the_method": {"known_error": "We have no test on magnets or on bands as narrow as its electrons' and holes', whose masses depend strongly on the functional, and whose real carriers often hop as small polarons."}}, "run_times": {"this_property": ["r²SCAN single point with band energies, 5 runs (16 atoms, 162 k-points, spin-polarised): from 43 s (bands at 101 k-points) to 91 s (bands at 320 k-points) on 16 vCPUs, summing to 5.6 min.", "BoltzTraP2, band interpolation and Boltzmann transport (16 atoms, 12 bands, 367 irreducible k-points): 10 s on 4 vCPUs (Intel Xeon).", "Together these used 90 vCPU-minutes."]}}